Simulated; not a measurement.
{"formula": "BiCuOSe", "space_group": "P4/nmm", "property": "relaxed structure and ground state", "method": {"name": "PBE0", "program": "dft", "in_general": "The crystal is relaxed with density functional theory in a plane-wave PAW code, using PBE0, a hybrid functional with a quarter of exact exchange, with spin. DFT starts from a learned potential's guess (PET-MAD or PET-OMat) where that lies near the starting structure, and from the starting structure too where the guess goes far. A few collinear magnetic orders are tried wherever a moment survives, and the relaxation keeps the starting symmetry unless such an order lowers it. All this is at 0 K, for perfectly ordered crystals, without zero-point energy, spin–orbit coupling, a Hubbard U or long-range dispersion forces. Here r²SCAN relaxes each crystal first and searches its magnetic orders. PBE0 then relaxes it again on a coarser k-mesh, and its energy is corrected to the usual mesh by the change that r²SCAN shows between the two. In HSE06, where we tested it, that leaves an error of about 2 meV per atom in an insulator, and up to 20 in a metal. Where both functionals give a crystal no moments and a gap of over 0.15 eV, and r²SCAN shows that the coarser mesh displaces its structure, that is corrected in the same way.", "caveats": ["Spin–orbit coupling, which is left out, may narrow this gap. In our tests on 266 insulators with bismuth, pooled over methods from PBE and r²SCAN to hybrids and G₀W₀, it took 0.45 eV off the gap in the median, and up to 1.7."]}, "structure": {"origin_choice": 2, "cell": {"a": 3.916, "c": 9.006}, "sites": [["Bi", "2c", 0.25, 0.25, 0.362], ["Cu", "2a", 0.75, 0.25, 0], ["O", "2b", 0.75, 0.25, 0.5], ["Se", "2c", 0.25, 0.25, 0.8241]], "relaxed_in": "PBE0", "starting_structure": "a calculated one from the Materials Project", "before_relaxation": {"space_group": "P4/nmm", "origin_choice": 2, "cell": {"a": 3.95, "c": 9.068}, "sites": [["Bi", "2c", 0.25, 0.25, 0.3602], ["Cu", "2a", 0.75, 0.25, 0], ["O", "2b", 0.75, 0.25, 0.5], ["Se", "2c", 0.25, 0.25, 0.8272]]}}, "values": {"volume_Å3_per_atom": 17.26, "density_g_per_cm3": 8.84, "formation_energy_eV_per_atom": -0.702, "band_gap_eV": 1.75, "least_direct_gap_eV": 1.89, "magnetic_order": "none"}, "notes_on_the_results": {"notes": ["Relaxed BiCuOSe: space group P4/nmm, 8 atoms in the primitive cell, 17.26 Å³ per atom, 8.84 g/cm³", "Neighbours: Bi has 4 O at 2.32 Å and 4 Se at 3.24 Å. Cu has 4 Se at 2.52 Å and 4 Cu at 2.77 Å [CuSe₄ tetrahedron, angles 102 to 113°]. O has 4 Bi at 2.32 Å. Se has 4 Cu at 2.52 Å and 4 Bi at 3.24 Å. The shortest Bi–Bi distance is 3.72 Å and Bi–Cu 3.80 Å.", "The strongest bonds, judged by their lengths, form layers, but the longer bonds between those, of which the shortest is Bi–Se at 3.24 Å, add up to enough for the network to count as three-dimensional.", "Formation energy: −0.702 eV per atom, from rhombohedral Bi (space group R-3m), fcc Cu (space group Fm-3m), O₂ molecules and trigonal Se (space group P3_121).", "Magnetism: no moments. No lower state with moments came from a search in r²SCAN, or from a start with high spins in PBE0.", "r²SCAN had relaxed the crystal to 17.32 Å³ per atom.", "Band gap (PBE0): 1.75 eV, indirect, from a point near k = (0.19, 0.17, 0.01) to Z. The least direct gap is 1.89 eV, at Z. Spin–orbit coupling, which is left out, may narrow this gap. In our tests on 266 insulators with bismuth, pooled over methods from PBE and r²SCAN to hybrids and G₀W₀, it took 0.45 eV off the gap in the median, and up to 1.7. On this structure r²SCAN's gap is 0.56 eV, and its least direct gap is 0.66 eV. Here k is in the reciprocal axes of the conventional cell."]}, "run_times": {"this_calculation": ["r²SCAN single point, 4 runs (8 atoms): from 6 s (64 k-points) to 9 s (256 k-points) on 4 vCPUs (AMD EPYC), summing to 32 s.", "r²SCAN relaxation, 2 runs (8 atoms): 8 s (128 k-points, 6 steps) and 16 s (256 k-points, 5 steps) on 4 vCPUs (AMD EPYC).", "PBE0 single point, 3 runs (8 atoms): from 9 s (64 k-points) to 25 s (147 k-points) on 16 vCPUs (AMD EPYC), summing to 55 s.", "PBE0 single point, 2 runs (8 atoms, 64 k-points): 19 s and 48 s (spin-polarised) on 16 vCPUs (AMD EPYC).", "PBEsol+U single point (8 atoms, 16 k-points, spin-polarised): 6 s on 4 vCPUs (AMD EPYC).", "PBE0 relaxation (8 atoms, 64 k-points, 6 steps): 86 s on 16 vCPUs (AMD EPYC).", "r²SCAN single point with band energies, 3 runs (8 atoms, 192 k-points): from 10 s (bands at 15 k-points) to 15 s (bands at 102 k-points) on 4 vCPUs (AMD EPYC), summing to 37 s.", "PBE0 single point with band energies (8 atoms, 147 k-points, bands at 6 k-points): 24 s on 16 vCPUs (AMD EPYC).", "Together these used 68 vCPU-minutes."]}}